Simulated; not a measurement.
{"formula": "YCuO3", "space_group": "Pbcm", "property": "surface energy and band edges", "of": {"face": "(0 1 0)", "termination": "YO2, with Cu at 1.12 Å beneath it as cut"}, "method": {"name": "r²SCAN on a slab, with HSE06 for the band edges that are marked so", "program": "dft", "known_error": "In our tests on ten faces, ionisation energies were on average 0.4 eV off in HSE06 and 0.8 in r²SCAN, and up to 1.1 and 1.7 too low (MgO), and seven faces' affinities 0.3 and 0.4 eV off on average, and up to 0.9 and 1.2; the surface energy is untested."}, "notes": ["The band edges are the crystal's own, and leave out the face's states in the gap.", "The cut breaks 20.2 Y–O (2.36 Å) bonds per nm², for the two new faces together.", "The slab is bare and stoichiometric. A learned potential (PET-OMat) chose its cut and starting positions, from which r²SCAN relaxed it, with its middle held. A reconstruction may have been missed.", "The remaining notes are on the crystal's structure and ground state.", "In our tests on oxides and fluorides of Cu or Ag that is beyond divalent, the gap in r²SCAN was typically 45 to 65% narrower than HSE06's, which may itself be too wide."], "caution": "The crystal's structure or ground state is in some doubt; see the notes after the results.", "structure": {"cell": {"a": 3.749, "b": 12.207, "c": 5.274}, "sites": [["Y", "4d", 0.2442, 0.0823, 0.25], ["Cu", "4d", 0.4153, 0.8266, 0.25], ["O", "4c", 0.3449, 0.25, 0], ["O", "8e", 0.2454, 0.5814, 0.5114]], "relaxed_in": "r²SCAN", "starting_structure": "a calculated one from the Alexandria database", "slab": {"atoms": 40, "thickness_A": 24.4, "surface_cell": {"a": 3.75, "b": 5.27, "gamma": 90.0}}}, "values": {"surface_energy_J_per_m2": 1.21, "ionisation_energy_eV": 6.17, "electron_affinity_eV": 4.84, "ionisation_energy_hse06_eV": 6.98, "electron_affinity_hse06_eV": 4.44, "gap_at_face_eV": 0.79, "filled_surface_states_above_valence_top_eV": 0.54, "tensile_surface_stress_averaged_over_directions_N_per_m": 2.2, "outer_atoms_move_out_from_slab_middle_A": {"Y": -0.22, "O": 0.05}}, "ground_state": {"method": "r²SCAN", "program": "dft", "energy_above_hull_meV_per_atom": 8, "magnetic_order": "none"}, "notes_on_the_results": {"notes": ["The remaining notes are on the crystal's structure and ground state.", "Only estimates put some other structures of this formula higher, so one may still be lower. They rest partly on a stored DFT result in the DFT code's r²SCAN+rVV10, shifted by a fit to the scale of the DFT code's r²SCAN, and partly on structures that a learned potential relaxed, and DFT didn't."]}, "run_times": {"this_property": ["The learned potential PET-OMat, first guess at the structure, which DFT may not use (20 atoms): 13 s on 4 vCPUs (AMD EPYC).", "The learned potential PET-OMat, screening and relaxations of candidate slabs, 3 runs (at most 128 atoms): from 86 s (1 face) to 14 min (13 faces) on 16 vCPUs, summing to 17 min.", "r²SCAN relaxation in a fixed cell, 6 runs (cell with vacuum): from 11 s (20 atoms, 20 k-points, 5 steps) to 1.7 min (120 atoms, 8 k-points, 5 steps) on 16 vCPUs (AMD EPYC), summing to 4.4 min.", "r²SCAN single point, 7 runs (cell with vacuum): from 17 s (60 atoms, 8 k-points) to 1.8 min (120 atoms, 15 k-points) on 16 vCPUs (AMD EPYC), summing to 5.0 min.", "r²SCAN single point, 5 runs (20 atoms): from 11 s (20 k-points, cell with vacuum) to 46 s (180 k-points) on 4 vCPUs (AMD EPYC), summing to 2.1 min.", "r²SCAN single point with band energies, 3 runs (cell with vacuum): from 34 s (40 atoms, 48 k-points, bands at 33 k-points) to 3.2 min (120 atoms, 15 k-points, bands at 17 k-points) on 16 vCPUs (AMD EPYC), summing to 5.1 min.", "r²SCAN single point with band energies, 2 runs (20 atoms, bands at 1 k-point): 12 s (32 k-points) and 16 s (72 k-points) on 4 vCPUs (AMD EPYC).", "HSE06 single point with band energies (20 atoms, 72 k-points, bands at 5 k-points): 34 s on 16 vCPUs (AMD EPYC).", "HSE06 single point, 3 runs (cell with vacuum): from 23 s (20 atoms, 20 k-points) to 3.8 min (80 atoms, 6 k-points) on 16 vCPUs (AMD EPYC), summing to 6.7 min.", "Together these used 11 vCPU-hours.", "These runs were for 3 cuts of its faces together."]}}